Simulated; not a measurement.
{"material": "amorphous Sb₅₇In₁₁Te₁₈Se₁₄", "family": "selector and phase-change alloys", "design": {"base": "Sb", "second": "In", "second_percent": 11, "third": "Se", "third_percent": 14, "fourth": "Te", "fourth_percent": 18}, "nominal_atomic_percent": {"In": 11.0, "Sb": 57.0, "Se": 14.0, "Te": 18.0}, "method": "One cell of this glass, which learned potentials quenched from the melt and DFT then relaxed. One cell's values scatter about the glass's. The melts were cooled under a load, which was chosen to bring six trial glasses near their measured densities. So fast a quench leaves more disorder than a real glass has, and the composition may really crystallise or unmix. VASP then calculated the cells in r²SCAN+rVV10 at one k-point, without spin. A cell counts as relaxed if no force is over 0.15 eV/Å. A learned potential proposes how the ions follow a strain or a field, and directions in which it slides are pinned. That can leave one cell's modulus a fifth too high. The moduli are Voigt's averages, an upper bound. Neighbours are counted within 0.4 Å of the sum of their covalent radii but not across four-membered rings, and their means are over the atoms. The mean bond length averages each kind of bond's median. The formation energy is from the elements' crystals and molecules, whose runs had their own cutoff and k-meshes, with no correction. The electrons' responses are plain r²SCAN's. The spectrum is of independent electrons on a finer mesh, with the empty bands raised by HSE06's shift. Tauc's line is fitted where α is 100,000 to 400,000 per cm. The index is at 1550 nm, from that spectrum alone. The index leaves out the defects' absorption, below the Tauc gap or under 0.25 eV in r²SCAN. A nearly gapless cell's index can be a fifth from the others'.", "check_against_measurements": {"summary": "Against measurements on chalcogenide films and glasses, this method's mean error, and its root-mean-square error in a change, were: density 3% low and 4% (32 cases, and 1 with no value); Young's modulus 14% low and 20% (32 cases); index 7% high and 11% (18 cases); dielectric constant κ 4% high and 24% (8 cases, and 2 with no value); Tauc gap 22% low and 29% (27 cases). Over amorphous materials of all sorts, they were 1% high and 2% for 50 bond lengths, and 1% high and 13% for 53 coordination numbers. Between like materials the Tauc gap did no better than predicting no change. There were too few cases to judge dielectric constant κ. No formation energy or thermal conductivity was compared.", "properties": {"density": {"bar": "met", "least_change_taken_as_resolved": "10%"}, "Young's modulus": {"bar": "missed, with an error in a change of 20%, against a bar of 13% and 44% for predicting no change", "least_change_taken_as_resolved": "22%"}, "refractive index": {"bar": "missed, with an error in a change of 11%, against a bar of 3.5% and 22% for predicting no change", "least_change_taken_as_resolved": "13%"}, "mean bond length": {"bar": "missed, with an error in a change of 2.7% among films, against a bar of 2% and 22% for predicting no change", "least_change_taken_as_resolved": "4%"}, "mean coordination number": {"bar": "missed, with an error in a change of 13% (15% among films), against a bar of 10% and 69% for predicting no change", "least_change_taken_as_resolved": "17%"}}, "failed": {"Tauc gap, between like materials": "an error in a change of 29%, against a bar of 9% and 24% for predicting no change"}}, "atoms_in_the_cell": {"In": 11, "Sb": 57, "Se": 14, "Te": 18}, "density_g_per_cm3": 6.106, "youngs_modulus_gpa": 30.606, "mean_coordination": 3.32, "mean_bond_length_angstrom": 2.897, "formation_energy_ev_per_atom": -0.033, "bulk_modulus_gpa": 25.875, "shear_modulus_gpa": 11.746, "failures": [], "structure_from_the_learned_potential": {"cubic_cell_side_angstrom": 14.532, "positions_angstrom": {"In": [[6.273, 6.494, 12.493], [2.087, 13.667, 12.955], [9.653, 5.339, 2.163], [11.087, 7.128, 12.481], [5.115, 0.929, 0.081], [5.189, 5.024, 10.299], [9.846, 11.129, 4.412], [13.238, 6.367, 9.227], [10.78, 1.269, 9.384], [7.739, 14.367, 1.789], [0.966, 7.096, 5.791]], "Sb": [[8.955, 12.04, 11.084], [11.941, 11.096, 10.678], [1.048, 2.085, 3.457], [13.485, 0.819, 6.203], [5.103, 10.775, 9.481], [0.965, 2.831, 6.503], [10.806, 9.001, 1.165], [13.458, 9.534, 2.342], [13.346, 6.914, 3.784], [14.063, 13.987, 3.543], [3.808, 4.012, 0.975], [5.309, 3.372, 7.83], [2.114, 4.454, 13.086], [3.316, 10.957, 5.309], [11.555, 4.381, 4.163], [7.471, 1.346, 12.217], [9.214, 5.358, 9.46], [4.259, 4.434, 5.32], [6.968, 5.108, 4.337], [9.635, 13.075, 8.415], [14.116, 9.802, 12.296], [7.975, 7.378, 6.033], [13.64, 14.501, 9.027], [7.765, 9.564, 10.014], [6.373, 2.601, 2.191], [0.309, 5.583, 0.542], [7.333, 0.881, 5.223], [6.132, 11.665, 6.635], [0.861, 2.166, 9.756], [10.978, 2.164, 6.458], [4.027, 12.872, 3.196], [2.95, 0.208, 10.108], [3.179, 8.088, 2.487], [13.112, 11.667, 14.307], [6.812, 12.463, 3.853], [6.693, 14.232, 7.799], [1.377, 12.63, 8.798], [6.637, 10.353, 1.859], [2.845, 9.532, 8.208], [1.491, 7.866, 10.221], [13.153, 13.465, 11.919], [12.16, 0.4, 1.505], [3.704, 7.094, 6.864], [3.898, 10.874, 1.13], [4.049, 0.81, 7.455], [7.892, 3.408, 6.468], [7.879, 12.138, 14.481], [4.981, 12.735, 13.583], [2.037, 5.257, 2.945], [12.308, 3.533, 12.379], [0.309, 2.112, 12.579], [3.104, 7.377, 12.566], [9.846, 1.529, 2.805], [4.33, 10.074, 12.24], [8.093, 7.768, 1.54], [8.759, 10.623, 7.089], [11.953, 8.444, 5.825]], "Se": [[9.376, 8.425, 3.897], [14.011, 8.572, 7.516], [12.019, 3.678, 9.796], [6.925, 9.086, 12.557], [5.224, 2.619, 12.435], [13.52, 6.034, 11.999], [14.024, 4.952, 6.928], [10.758, 9.66, 13.187], [9.978, 14.515, 5.412], [1.444, 9.497, 4.037], [11.589, 6.487, 0.588], [1.696, 11.179, 11.625], [12.622, 10.933, 4.439], [6.939, 6.559, 8.717]], "Te": [[12.18, 11.787, 7.935], [8.045, 2.377, 9.647], [8.898, 5.277, 12.341], [1.714, 13.311, 6.059], [6.334, 13.538, 10.966], [0.932, 12.601, 0.987], [10.918, 0.598, 12.286], [1.268, 8.333, 0.069], [10.298, 12.088, 1.753], [13.328, 3.073, 1.841], [5.487, 6.581, 0.705], [4.326, 1.714, 4.291], [10.485, 5.882, 6.496], [10.779, 7.901, 9.651], [5.218, 8.52, 4.646], [2.55, 5.383, 9.22], [2.405, 1.396, 0.831], [8.892, 3.122, 0.538]]}}, "structure_relaxed_by_dft": {"cubic_cell_side_angstrom": 14.669, "positions_angstrom": {"In": [[6.237, 6.437, 12.617], [2.485, 14.028, 13.159], [9.714, 5.377, 2.318], [11.207, 7.026, 12.673], [5.497, 0.812, 0.233], [5.263, 5.298, 10.215], [9.876, 11.006, 4.417], [13.398, 6.193, 9.44], [10.788, 1.127, 9.558], [8.027, 14.303, 1.386], [0.968, 7.572, 5.749]], "Sb": [[9.084, 12.106, 11.145], [12.111, 11.185, 10.699], [1.052, 2.523, 3.483], [13.545, 0.778, 6.156], [4.994, 10.989, 9.67], [0.687, 2.998, 6.442], [10.998, 8.874, 1.21], [13.629, 9.535, 2.452], [13.546, 6.965, 3.86], [14.149, 13.829, 3.158], [3.988, 3.957, 0.883], [5.462, 3.451, 7.935], [2.141, 4.347, 13.165], [3.406, 11.277, 5.567], [11.438, 4.224, 4.411], [7.699, 1.5, 12.394], [9.328, 5.394, 9.638], [4.18, 4.558, 5.543], [6.772, 5.193, 4.311], [9.666, 13.149, 8.434], [14.431, 9.993, 12.26], [7.983, 7.403, 6.008], [13.715, 0.159, 9.032], [7.605, 9.671, 10.133], [6.483, 2.686, 2.379], [0.42, 5.543, 0.525], [7.248, 0.938, 5.191], [6.31, 11.851, 6.631], [0.79, 2.359, 9.915], [10.958, 2.022, 6.518], [4.02, 12.966, 3.247], [2.936, 0.459, 10.228], [3.175, 8.541, 2.641], [13.274, 11.776, 14.289], [6.846, 12.824, 3.89], [6.71, 14.44, 7.827], [1.331, 12.961, 8.957], [6.852, 10.377, 2.174], [2.697, 9.756, 8.387], [1.194, 7.897, 10.21], [13.242, 13.563, 11.957], [12.559, 0.487, 1.255], [3.631, 7.369, 6.945], [4.168, 10.868, 1.246], [4.052, 0.928, 7.543], [7.958, 3.507, 6.423], [8.185, 11.76, 0.003], [5.256, 12.794, 13.609], [2.183, 5.16, 2.872], [12.34, 3.425, 12.53], [0.246, 2.06, 12.73], [2.808, 7.262, 12.529], [10.079, 1.32, 2.611], [4.204, 10.171, 12.368], [8.14, 7.774, 1.455], [8.871, 10.601, 7.114], [12.078, 8.512, 5.871]], "Se": [[9.489, 8.275, 3.915], [14.06, 8.81, 7.545], [12.059, 3.612, 9.93], [6.88, 9.062, 12.603], [5.386, 2.568, 12.772], [13.584, 5.88, 12.259], [14.019, 5.206, 6.919], [11.055, 9.543, 13.371], [9.9, 14.603, 5.365], [1.513, 9.976, 4.158], [11.735, 6.357, 0.702], [1.821, 11.544, 11.788], [12.671, 10.861, 4.544], [7.149, 6.774, 8.884]], "Te": [[12.309, 12.033, 8.003], [8.112, 2.397, 9.741], [8.945, 5.287, 12.531], [1.736, 13.604, 6.206], [6.526, 13.761, 11.233], [0.96, 12.679, 0.9], [10.921, 0.422, 12.489], [1.234, 8.423, 14.574], [10.425, 11.961, 1.789], [13.481, 3.227, 1.835], [5.404, 6.713, 0.67], [4.323, 1.886, 4.435], [10.43, 5.851, 6.601], [10.987, 7.822, 9.791], [5.207, 8.85, 4.673], [2.576, 5.571, 9.144], [2.768, 1.221, 0.908], [8.944, 3.147, 0.648]]}}, "run_times": ["melt and quench on a learned NEP in LAMMPS, and an anneal on PET-MAD-S 1.6, 6 runs (100 atoms): 840 to 1,375 s each on 4 vCPUs (AMD EPYC).", "r²SCAN+rVV10 relaxation in VASP, 6 runs (100 atoms): 366 to 1,377 s each on 16 vCPUs (AMD EPYC, Intel Xeon).", "r²SCAN response to a field in VASP, with no result, 3 runs: 76 to 25,064 s each on 16 vCPUs (AMD EPYC, Intel Xeon).", "r²SCAN+rVV10 elastic constants in VASP, 6 runs (100 atoms): 821 to 1,254 s each on 16 vCPUs (AMD EPYC, Intel Xeon).", "HSE06 levels in VASP, 4 runs (100 atoms): 177 to 263 s each on 16 vCPUs (AMD EPYC, Intel Xeon).", "r²SCAN optical spectrum in VASP, 4 runs (100 atoms): 378 to 702 s each on 16 vCPUs (AMD EPYC, Intel Xeon).", "r²SCAN response to a field in VASP (100 atoms): 8,251 s on 16 vCPUs (AMD EPYC).", "r²SCAN+rVV10 force constants in VASP (100 atoms): 972 s on 16 vCPUs (AMD EPYC)."]}